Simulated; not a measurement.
{"series": "Hf0.5Zr0.5O2 with 2n Ga on cation sites and n anion vacancies, in a cell of 32 formula units, as a (001) film at +2% strain", "what_changes": "the number n", "about": "These values are gathered from the members' own records, and the series may have further members that aren't given here. A pair of members is compared in the methods that have both. The methods disagree on it if two put it in opposite orders, each by more than any stated margin, and it's otherwise too close to tell if one is within that margin. Signs are counted likewise. A percentage is null where the mean size is within the margin. Agreement between methods doesn't show that they're right.", "quantities": [{"quantity": "the monoclinic (P2₁/c) phase's energy over that of the polar phase in the film's named orientation, in meV per formula unit", "methods_and_checks": ["DFT, from structures that the learned potential PET-MAD proposed. Each semilocal functional has its own relaxations, and any other method is a single point on those of r²SCAN+rVV10. A film is a bulk cell, strained from its own composition's stress-free polar phase. This phase takes its lowest orientation on that plane in r²SCAN+rVV10, while the polar one that it's set against isn't turned. The other methods mostly keep that orientation, which needn't be their lowest. The nearest checks against measurements follow, for r²SCAN+rVV10. The tetragonal phase's energy over the monoclinic's at 0 K, against the heats of that change in hot HfO2 and ZrO2: 28% too high on 2 values (mark 30%); the change is 98% off. This missed our marks. Whether the dopants with which one lab found a high remanent polarisation (Y, La, Sr, Ba, Nd, Sm and Er) favour polar over monoclinic HfO2, at 6.25%, more than those with a low one (Al, Ga, In, Mg, Co and Ni): 42 of 42 pairs go the right way. This met our marks. The order within either group wasn't tested. Which way HfO2's phases move with more Y, Sr, Ba, Mg or Ce, against experiment: 5 of 6 go the right way. This met our marks. The wrong one is Mg's."], "members": [{"member": "n = 0 (Hf16Zr16O64)", "r²SCAN+rVV10": -70.7, "r²SCAN": -87.9, "PBEsol": -87.8, "LDA": -76.8, "HSE06": -97.8}, {"member": "n = 1 (Hf15Zr15Ga2O63)", "r²SCAN+rVV10": -64.0, "r²SCAN": -79.7, "PBEsol": -79.7, "LDA": -68.6, "HSE06": -88.7}, {"member": "n = 2 (Hf14Zr14Ga4O62)", "note": "The polar phase isn't kept in r²SCAN and PBEsol. Its own record lists a doubt. The cell that is listed as the polar phase is strongly distorted, and lies 28% of the way to the tetragonal phase.", "LDA": -67.3, "HSE06": -79.1}]}, {"quantity": "the best-oriented polar phase's energy over that of the polar phase in the film's named orientation, in meV per formula unit", "methods_and_checks": ["DFT, from structures that the learned potential PET-MAD proposed. Each semilocal functional has its own relaxations, and any other method is a single point on those of r²SCAN+rVV10. A film is a bulk cell, strained from its own composition's stress-free polar phase. This phase takes its lowest orientation on that plane in r²SCAN+rVV10, while the polar one that it's set against isn't turned. The other methods mostly keep that orientation, which needn't be their lowest. The nearest checks against measurements follow, for r²SCAN+rVV10. The tetragonal phase's energy over the monoclinic's at 0 K, against the heats of that change in hot HfO2 and ZrO2: 28% too high on 2 values (mark 30%); the change is 98% off. This missed our marks. Whether the dopants with which one lab found a high remanent polarisation (Y, La, Sr, Ba, Nd, Sm and Er) favour polar over monoclinic HfO2, at 6.25%, more than those with a low one (Al, Ga, In, Mg, Co and Ni): 42 of 42 pairs go the right way. This met our marks. The order within either group wasn't tested. Which way HfO2's phases move with more Y, Sr, Ba, Mg or Ce, against experiment: 5 of 6 go the right way. This met our marks. The wrong one is Mg's."], "members": [{"member": "n = 0 (Hf16Zr16O64)", "r²SCAN+rVV10": -12.2, "r²SCAN": -12.3, "PBEsol": -11.0, "LDA": -10.4, "HSE06": -11.6}, {"member": "n = 1 (Hf15Zr15Ga2O63)", "r²SCAN+rVV10": -12.8, "r²SCAN": -12.8, "PBEsol": -11.8, "LDA": -11.7, "HSE06": -11.5}, {"member": "n = 2 (Hf14Zr14Ga4O62)", "note": "The polar phase isn't kept in r²SCAN and PBEsol. Its own record lists a doubt. The cell that is listed as the polar phase is strongly distorted, and lies 28% of the way to the tetragonal phase.", "LDA": -13.7, "HSE06": -12.7}]}, {"quantity": "the polar phase's gap, in eV", "methods_and_checks": ["DFT, from structures that the learned potential PET-MAD proposed. Each semilocal functional has its own relaxations, and any other method is a single point on those of r²SCAN+rVV10. A film is a bulk cell, strained from its own composition's stress-free polar phase. The gap counts a defect's level. The nearest checks against measurements follow. The HSE06 gap, against a film of Hf0.5Zr0.5O2: 6% too high on 1 value (mark 10%). This met our marks."], "members": [{"member": "n = 0 (Hf16Zr16O64)", "r²SCAN+rVV10": 4.56, "r²SCAN": 4.59, "PBEsol": 4.03, "LDA": 4.04, "HSE06": 5.7}, {"member": "n = 1 (Hf15Zr15Ga2O63)", "r²SCAN+rVV10": 3.89, "r²SCAN": 3.94, "PBEsol": 3.48, "LDA": 3.46, "HSE06": 5.02}, {"member": "n = 2 (Hf14Zr14Ga4O62)", "note": "The polar phase isn't kept in r²SCAN and PBEsol. Its own record lists a doubt. The cell that is listed as the polar phase is strongly distorted, and lies 28% of the way to the tetragonal phase.", "r²SCAN+rVV10": 4.25, "LDA": 3.74, "HSE06": 5.39}], "agreement": {"margin": 0.03, "all methods": {"on_each_member's_sign": {"agree": 3, "disagree": 0}, "on_each_pair's_order": {"agree": 3, "disagree": 0}}, "LDA against r²SCAN+rVV10": {"on_each_member's_sign": {"agree": 3, "disagree": 0}, "on_each_pair's_order": {"agree": 3, "disagree": 0}, "mean_difference": -0.487, "mean_absolute_difference_as_percent_of_the_mean_size": 11.5, "mean_absolute_difference_in_changes_between_members_as_percent_of_their_mean_size": 13.4}, "HSE06 against r²SCAN+rVV10": {"on_each_member's_sign": {"agree": 3, "disagree": 0}, "on_each_pair's_order": {"agree": 3, "disagree": 0}, "mean_difference": 1.14, "mean_absolute_difference_as_percent_of_the_mean_size": 26.9, "mean_absolute_difference_in_changes_between_members_as_percent_of_their_mean_size": 1.5}, "r²SCAN against r²SCAN+rVV10": {"on_each_member's_sign": {"agree": 2, "disagree": 0}, "on_each_pair's_order": {"agree": 1, "disagree": 0}, "mean_difference": 0.04, "mean_absolute_difference_as_percent_of_the_mean_size": 0.9, "mean_absolute_difference_in_changes_between_members_as_percent_of_their_mean_size": 3.0}, "PBEsol against r²SCAN+rVV10": {"on_each_member's_sign": {"agree": 2, "disagree": 0}, "on_each_pair's_order": {"agree": 1, "disagree": 0}, "mean_difference": -0.47, "mean_absolute_difference_as_percent_of_the_mean_size": 11.1, "mean_absolute_difference_in_changes_between_members_as_percent_of_their_mean_size": 17.9}}}, {"quantity": "the barrier to uniform reversal by the tetragonal structure, in meV per formula unit", "methods_and_checks": ["DFT, from structures that the learned potential PET-MAD proposed. Each semilocal functional has its own relaxations, and any other method is a single point on those of r²SCAN+rVV10. A film is a bulk cell, strained from its own composition's stress-free polar phase. A barrier is its top over the starting state, so it leaves out the larger climb from any lower structure on the way. Barriers have no measured values. The nearest checks against measurements follow, for r²SCAN+rVV10. The steepest slope of a uniform reversal's energy against its polarisation, on the route where it's least, against the coercive fields along c of (111) HfO2 films with Ce, Y or Zr: 7.7 times as large on 5 values (mark 50%). This missed our marks. Films switch by nuclei and moving walls."], "members": [{"member": "n = 0 (Hf16Zr16O64)", "note": "Its own record lists a doubt. In r²SCAN the band by the tetragonal structure falls into another phase, and has its top between two forms of that, so its top (46.3 meV per formula unit) isn't counted as this route's barrier.", "r²SCAN+rVV10": 61.0, "PBEsol": 60.6, "HSE06": 61.8}, {"member": "n = 1 (Hf15Zr15Ga2O63)", "note": "Its own record lists a doubt. In r²SCAN, the reversed state of the route by the tetragonal structure relaxed to a structure nearer to the monoclinic phase.", "r²SCAN+rVV10": 32.2, "PBEsol": 29.9, "LDA": 38.5, "HSE06": 25.5}, {"member": "n = 2 (Hf14Zr14Ga4O62)", "note": "No value, as the reversed state relaxed to a structure nearer to the tetragonal phase."}], "agreement": {"margin": 2.0, "all methods": {"on_each_member's_sign": {"agree": 2, "disagree": 0}, "on_each_pair's_order": {"agree": 1, "disagree": 0}}, "PBEsol against r²SCAN+rVV10": {"on_each_member's_sign": {"agree": 2, "disagree": 0}, "on_each_pair's_order": {"agree": 1, "disagree": 0}, "mean_difference": -1.35, "mean_absolute_difference_as_percent_of_the_mean_size": 2.9, "mean_absolute_difference_in_changes_between_members_as_percent_of_their_mean_size": 6.6}, "HSE06 against r²SCAN+rVV10": {"on_each_member's_sign": {"agree": 2, "disagree": 0}, "on_each_pair's_order": {"agree": 1, "disagree": 0}, "mean_difference": -2.95, "mean_absolute_difference_as_percent_of_the_mean_size": 8.0, "mean_absolute_difference_in_changes_between_members_as_percent_of_their_mean_size": 26.0}}}, {"quantity": "the barrier to uniform reversal across the cation planes, in meV per formula unit", "methods_and_checks": ["DFT, from structures that the learned potential PET-MAD proposed. Each semilocal functional has its own relaxations, and any other method is a single point on those of r²SCAN+rVV10. A film is a bulk cell, strained from its own composition's stress-free polar phase. A barrier is its top over the starting state, so it leaves out the larger climb from any lower structure on the way. Barriers have no measured values. The nearest checks against measurements follow, for r²SCAN+rVV10. The steepest slope of a uniform reversal's energy against its polarisation, on the route where it's least, against the coercive fields along c of (111) HfO2 films with Ce, Y or Zr: 7.7 times as large on 5 values (mark 50%). This missed our marks. Films switch by nuclei and moving walls."], "members": [{"member": "n = 0 (Hf16Zr16O64)", "r²SCAN+rVV10": 153.2, "r²SCAN": 173.6, "PBEsol": 155.6, "LDA": 142.1, "HSE06": 193.9}, {"member": "n = 1 (Hf15Zr15Ga2O63)", "r²SCAN+rVV10": 162.1, "r²SCAN": 183.3, "PBEsol": 159.8, "LDA": 146.3, "HSE06": 199.6}, {"member": "n = 2 (Hf14Zr14Ga4O62)", "note": "The polar phase isn't kept in r²SCAN and PBEsol. Its own record lists a doubt. The cell that is listed as the polar phase is strongly distorted, and lies 28% of the way to the tetragonal phase. On the route across the cation planes, in r²SCAN+rVV10 and LDA, an atom ends on another site than its own, as when it fills a vacancy. That hop is part of the route's energies and of the charge that it moves.", "LDA": 154.1, "HSE06": 204.0}]}, {"quantity": "the barrier on the lowest free path found, in meV per formula unit", "methods_and_checks": ["DFT, from structures that the learned potential PET-MAD proposed. Each semilocal functional has its own relaxations, and any other method is a single point on those of r²SCAN+rVV10. A film is a bulk cell, strained from its own composition's stress-free polar phase. A barrier is its top over the starting state, so it leaves out the larger climb from any lower structure on the way. On a free path the rows of atoms needn't reverse in step, so its barrier depends on the cell's size. The main method is r²SCAN+rVV10. The other methods have only the saddle that is highest in the main one. Barriers have no measured values. The nearest checks against measurements follow, for r²SCAN+rVV10. The steepest slope of a uniform reversal's energy against its polarisation, on the route where it's least, against the coercive fields along c of (111) HfO2 films with Ce, Y or Zr: 7.7 times as large on 5 values (mark 50%). This missed our marks. Films switch by nuclei and moving walls."], "members": [{"member": "n = 0 (Hf16Zr16O64)", "note": "Its rows are in step at its top. Its own record lists a doubt. In PET-MAD the free path passes through a structure 68 meV per formula unit below both polar states. The barrier that is given counts from the start, and the climb out of that structure is larger. On the free path HSE06 has only a point at the r²SCAN+rVV10 top, and is much lower there. Its own top may lie elsewhere on that path and be higher.", "r²SCAN+rVV10": 19.9, "r²SCAN": 12.5, "PBEsol": 17.5, "LDA": 27.0, "HSE06": 10.0}, {"member": "n = 1 (Hf15Zr15Ga2O63)", "note": "No value, for a reason that its own record gives."}, {"member": "n = 2 (Hf14Zr14Ga4O62)", "note": "The polar phase isn't kept in r²SCAN and PBEsol. Not every route had a reversed state to search towards. The free path began as the route across the cation planes. Its own record lists a doubt. The cell that is listed as the polar phase is strongly distorted, and lies 28% of the way to the tetragonal phase. On the route across the cation planes, in r²SCAN+rVV10 and LDA, an atom ends on another site than its own, as when it fills a vacancy. That hop is part of the route's energies and of the charge that it moves.", "LDA": 57.2, "HSE06": 61.3}]}, {"quantity": "the polarisation that reverses by the tetragonal structure, in μC/cm²", "methods_and_checks": ["DFT, from structures that the learned potential PET-MAD proposed. Each semilocal functional has its own relaxations, and any other method is a single point on those of r²SCAN+rVV10. A film is a bulk cell, strained from its own composition's stress-free polar phase. The nearest checks against measurements follow, for r²SCAN+rVV10. The polarisation by the tetragonal route, against spontaneous ones inferred from Y-doped HfO2 films: 12% off on 3 values (mark 20%). This met our marks. That polarisation, against √3 times the remanent one of (111) HfO2 films with Ce, Y or Zr: 2.1 times as large on 5 values (mark 20%); the changes are 46% off; 2 of 2 go the right way. This missed our marks. A remanent value counts only the part of a film that is polar and switches."], "members": [{"member": "n = 0 (Hf16Zr16O64)", "r²SCAN+rVV10": 46.0, "r²SCAN": 43.3, "PBEsol": 46.9, "LDA": 50.5}, {"member": "n = 1 (Hf15Zr15Ga2O63)", "note": "Its own record lists a doubt. In r²SCAN, the reversed state of the route by the tetragonal structure relaxed to a structure nearer to the monoclinic phase.", "r²SCAN+rVV10": 36.6, "PBEsol": 38.0, "LDA": 41.8}, {"member": "n = 2 (Hf14Zr14Ga4O62)", "note": "No value, as the reversed state relaxed to a structure nearer to the tetragonal phase."}], "agreement": {"margin": 0.3, "all methods": {"on_each_member's_sign": {"agree": 2, "disagree": 0}, "on_each_pair's_order": {"agree": 1, "disagree": 0}}, "PBEsol against r²SCAN+rVV10": {"on_each_member's_sign": {"agree": 2, "disagree": 0}, "on_each_pair's_order": {"agree": 1, "disagree": 0}, "mean_difference": 1.15, "mean_absolute_difference_as_percent_of_the_mean_size": 2.8, "mean_absolute_difference_in_changes_between_members_as_percent_of_their_mean_size": 5.3}, "LDA against r²SCAN+rVV10": {"on_each_member's_sign": {"agree": 2, "disagree": 0}, "on_each_pair's_order": {"agree": 1, "disagree": 0}, "mean_difference": 4.85, "mean_absolute_difference_as_percent_of_the_mean_size": 11.7, "mean_absolute_difference_in_changes_between_members_as_percent_of_their_mean_size": 7.4}}}, {"quantity": "the polarisation that reverses across the cation planes, in μC/cm²", "methods_and_checks": ["DFT, from structures that the learned potential PET-MAD proposed. Each semilocal functional has its own relaxations, and any other method is a single point on those of r²SCAN+rVV10. A film is a bulk cell, strained from its own composition's stress-free polar phase. The nearest checks against measurements follow, for r²SCAN+rVV10. The polarisation by the tetragonal route, against spontaneous ones inferred from Y-doped HfO2 films: 12% off on 3 values (mark 20%). This met our marks. That polarisation, against √3 times the remanent one of (111) HfO2 films with Ce, Y or Zr: 2.1 times as large on 5 values (mark 20%); the changes are 46% off; 2 of 2 go the right way. This missed our marks. A remanent value counts only the part of a film that is polar and switches."], "members": [{"member": "n = 0 (Hf16Zr16O64)", "r²SCAN+rVV10": 70.4, "r²SCAN": 72.5, "PBEsol": 69.8, "LDA": 68.1}, {"member": "n = 1 (Hf15Zr15Ga2O63)", "r²SCAN+rVV10": 74.3, "r²SCAN": 76.8, "PBEsol": 73.4, "LDA": 71.7}, {"member": "n = 2 (Hf14Zr14Ga4O62)", "note": "The polar phase isn't kept in r²SCAN and PBEsol. Its own record lists a doubt. The cell that is listed as the polar phase is strongly distorted, and lies 28% of the way to the tetragonal phase. On the route across the cation planes, in r²SCAN+rVV10 and LDA, an atom ends on another site than its own, as when it fills a vacancy. That hop is part of the route's energies and of the charge that it moves.", "LDA": 76.7}]}]}